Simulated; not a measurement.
{"formula": "Ca10Si6F", "space_group": "I-42m", "property": "surface energy and work function", "of": {"face": "(1 0 1)", "terminations": ["Ca, with SiF at 0.45 Å beneath it as cut", "Si, with Ca at 0.47 Å and Ca at 0.74 Å beneath it as cut"]}, "method": {"name": "r²SCAN on a slab", "program": "dft", "known_error": "In our r²SCAN tests on four faces of Fe and Ni, work functions were 0.25 to 1.0 eV too low, and Fe's mean surface energy matched measurement; other magnets' are untested."}, "notes": ["The slab was started in the crystal's magnetic order, and no other was tried at the face.", "The surface stress is rough: in our test on one face of a metal, it went from 0.8 to 1.9 N/m with the mesh and the thickness.", "The cut breaks 19.0 Ca–Si (3.08 to 3.67 Å), 7.9 Ca–Ca (3.48 to 3.58 Å) and 1.6 Ca–F (2.34 Å) bonds per nm², for the two new faces together.", "The slab's two sides differ, so its energy and stress are their means, and any pair of numbers is in the order of the terminations.", "The slab is bare and stoichiometric. A learned potential (PET-OMat) chose its cut and starting positions, from which r²SCAN relaxed it, with its middle held. A reconstruction may have been missed, and no other thickness was tried."], "caution": "The crystal's structure or ground state is in some doubt; see the notes after the results.", "structure": {"cell": {"a": 7.63, "c": 14.673}, "sites": [["Ca", "4d", 0, 0.5, 0.25], ["Ca", "8i", 0.1676, 0.1676, 0.101], ["Ca", "8i", 0.18, 0.18, 0.3904], ["Si", "4c", 0, 0.5, 0], ["Si", "8i", 0.1117, 0.1117, 0.7473], ["F", "2a", 0, 0, 0]], "relaxed_in": "r²SCAN", "starting_structure": "a calculated one from the Materials Project", "slab": {"atoms": 34, "thickness_A": 13.5, "surface_cell": {"a": 7.63, "b": 9.11, "gamma": 114.8}}}, "values": {"mean_surface_energy_J_per_m2": 0.96, "work_function_eV": [2.8, 3.17], "mean_tensile_surface_stress_averaged_over_directions_N_per_m": 0.0, "outer_atoms_move_out_from_slab_middle_A": [{"Ca": -0.13}, {"Si": -0.17}]}, "ground_state": {"method": "r²SCAN", "program": "dft", "energy_above_hull_meV_per_atom": 6, "magnetic_order": "ferromagnetic", "kind_of_order_is_decided_in_this_method": false}, "notes_on_the_results": {"notes": ["Another cut of this face gives 0.95 J/m², as the mean of its two sides.", "Another cut of this face gives 1.01 J/m².", "The remaining notes are on the crystal's structure and ground state.", "The magnetic order is undecided, since the lowest states are too close to rank with confidence. DFT often gives a metal weak moments that the real one lacks, so this one's may not be real."]}, "run_times": {"this_property": ["The learned potential PET-OMat, first guess at the structure, which DFT may not use (17 atoms): 8 s on 4 vCPUs (Intel Xeon).", "The learned potential PET-OMat, screening and relaxations of candidate slabs, 3 runs (at most 96 atoms): from 54 s (1 face) to 3.8 min (13 faces) on 16 vCPUs, summing to 6.1 min.", "r²SCAN relaxation in a fixed cell, 6 runs (spin-polarised, cell with vacuum): from 91 s (34 atoms, 20 k-points, 5 steps) to 11 min (51 atoms, 16 k-points, 6 steps) on 16 vCPUs, summing to 38 min.", "r²SCAN single point, 10 runs (spin-polarised): from 82 s (17 atoms, 480 k-points) to 15 min (68 atoms, 32 k-points, cell with vacuum) on 16 vCPUs, summing to 66 min.", "Together these used 29 vCPU-hours.", "These runs were for 6 cuts of its faces together."]}}